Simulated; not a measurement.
{"formula": "K2Hg3Sn2S8", "space_group": "Aea2", "property": "an insulator's quasiparticle gap, as photoemission measures it", "method": {"name": "G₀W₀, starting from the crystal as relaxed in r²SCAN+rVV10", "program": "dft", "settings": {"start": "HSE06"}, "as_run": ["G₀W₀ from HSE06, by the DFT code, on the structure that r²SCAN+rVV10 relaxed in the DFT code, with the screening's full dependence on frequency and without spin–orbit coupling or phonons."], "by_quantity": ["band gap, least direct gap: G₀W₀ from HSE06"], "in_general": "One step of many-body perturbation theory corrects a starting functional's band edges for screened exchange and correlation. Excitons, phonons and spin–orbit coupling, which usually lower absorption edges, are left out. Started from r²SCAN it averaged 0.1 eV above 24 simple solids' measured gaps, and started from HSE06 0.3, scattering by 0.2. From r²SCAN, shallow filled d levels left gaps too narrow, by 1.4 eV in CuCl and 0.5 in ZnO, probably partly because our basis is incomplete. The DFT code calculates the quasiparticle levels. Our own scripts extrapolate them in plane waves and k-points, interpolate the corrections onto the crystal's denser bands, and for heavy atoms may estimate spin–orbit coupling from its effect in r²SCAN."}, "notes": ["G₀W₀ from HSE06, by the DFT code, on the structure that r²SCAN+rVV10 relaxed in the DFT code, with the screening's full dependence on frequency and without spin–orbit coupling or phonons."], "values": {"band_gap_by_G₀W₀_from_HSE06_in_eV": 2.72, "least_direct_gap_by_G₀W₀_from_HSE06_in_eV": 3.47, "excess_of_the_least_direct_gap_over_the_band_gap_by_G₀W₀_from_HSE06_in_eV": 0.75}, "structure": {"cell": {"a": 19.596, "b": 9.959, "c": 8.32}, "sites": [["K", "8b", 0.1203, 0.213, 0], ["Hg", "4a", 0, 0, 0.3497], ["Hg", "8b", 0.2448, 0.4648, 0.1837], ["Sn", "8b", 0.1315, 0.2188, 0.5017], ["S", "8b", 0.0275, 0.2308, 0.3432], ["S", "8b", 0.124, 0.0163, 0.6608], ["S", "8b", 0.1331, 0.4212, 0.6614], ["S", "8b", 0.2308, 0.2158, 0.343]], "relaxed_in": "r²SCAN+rVV10", "starting_structure": "a measured one from the Crystallography Open Database"}, "notes_on_the_results": {"notes": ["Band gap by G₀W₀: 2.72 eV, indirect, from the zone-boundary point k = (0, 1, 0) to Γ. The least direct gap is 3.47 eV, at Γ. Here k is in the reciprocal axes of the conventional cell.", "In HSE06, G₀W₀'s two edge states lie 2.15 eV apart. With bare exact exchange in place of HSE06's exchange and correlation they would lie 7.6 eV apart, so screening takes back 4.8 eV. The quasiparticles' weights Z are 0.78 at the top and 0.81 at the bottom.", "Convergence: 9 k-points, with the screening and the empty bands cut off at 100 eV, give an unconverged 2.69 eV. Extrapolating the mesh, from 4 and 9 points, changes that by −0.03 eV. Extrapolating the basis, by runs with harder PAW files and cutoffs of up to 260 eV on a coarser mesh, from r²SCAN, and by a remainder that is fitted to higher cutoffs in small cells, changes it by +0.06 eV. The numerical error is about ±0.07 eV, mostly from the basis.", "Spin–orbit coupling changes r²SCAN's gap by under 0.02 eV."], "on_the_method": {"caveats": ["The numerical error is about ±0.07 eV, mostly from the basis."], "uncertainty_of_the_calculation": {"band gap": "0.07 eV"}}}, "run_times": {"this_calculation": ["G₀W₀@HSE06 quasiparticle energies with their ground state (30 atoms, 4 k-points, 1,998 bands, 100 eV screening cutoff): 2.7 min on 16 vCPUs (Intel Xeon).", "G₀W₀@HSE06 quasiparticle energies with their ground state (30 atoms, 9 k-points, 1,998 bands, 100 eV screening cutoff): 3.5 min on 60 vCPUs (AMD EPYC).", "G₀W₀@r²SCAN quasiparticle energies with their ground state, 2 runs (30 atoms, 2 k-points): 38 s (2,154 bands, 105 eV screening cutoff) and 52 s (1,998 bands, 100 eV screening cutoff) on 16 vCPUs.", "G₀W₀@r²SCAN quasiparticle energies with their ground state, 2 runs (30 atoms, 2 k-points): 2.2 min (4,077 bands, 165 eV screening cutoff) and 15 min (7,899 bands, 260 eV screening cutoff) on 60 vCPUs.", "r²SCAN+rVV10 single point with band energies (30 atoms, 16 k-points, bands at 3 k-points): 60 s on 16 vCPUs (Intel Xeon).", "r²SCAN single point (30 atoms, 16 k-points): 30 s on 4 vCPUs (AMD EPYC).", "r²SCAN single point (30 atoms, 50 k-points): 20 s on 16 vCPUs (AMD EPYC).", "r²SCAN single point with band energies, 2 runs (30 atoms, 16 k-points): 35 s (bands at 8 k-points) and 71 s (bands at 35 k-points) on 16 vCPUs.", "r²SCAN+SOC single point with band energies (30 atoms, 16 k-points, with a search for the band edges over many further k-points): 1.8 min on 16 vCPUs (Intel Xeon).", "Together these used 23 vCPU-hours."]}}